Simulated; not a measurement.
{"what": "The passage of one Ru atom through monolayer 1H-MoS₂ with a vacancy of one Mo and three of its S neighbours (cut from the upper face).", "series": ["Metals through monolayer 1H-MoS₂ with a vacancy of one Mo and three of its S neighbours (cut from the upper face) (the metal changes)", "Ru through openings in monolayer 1H-MoS₂ (the opening changes)"], "method": "Plane-wave PAW DFT in our DFT code, with a smooth cutoff about 450 eV, Gaussian smearing of 0.01 eV, a dipole correction and a search for lower electronic states at each minimum and top. Structures, and every value that names no other method, are from r²SCAN+rVV10 on Γ alone, at its own lattice constant. The values of HSE06+rVV10, rev-vdW-DF2, RPBE are single points at those structures, and not their own minima or saddles. HSE06's rVV10 has our DFT code's own fitted damping. RPBE has no dispersion. Each value under energies includes the change that r²SCAN+rVV10 gave on a Γ-centred 3×3 k-mesh. The periodic cell is neutral, with one guest, and the sheet free-standing, with no substrate, metal film or field. Energies are static, with no zero-point or thermal terms, and with collinear spin and no spin–orbit coupling.", "search": "The learned potential PET-MAD-S 1.6 proposed the structures: it dropped the atom on up to ten spots of each face (or of one, where they're alike) and put it at 16 random places in the sheet, all within 2.4 Å of the defect's middle. The minima and tops given here were then relaxed in r²SCAN+rVV10, with every atom free and the cell fixed, the tops by a climbing elastic band. The atom was also dropped into the widest channel, and straight over the potential's best landing, in r²SCAN+rVV10 itself. The path is the lowest over all those hops, which may be joined through copies by symmetry. Hops that looked far lower than the highest weren't climbed. No path was tried on which the atom stays behind in place of one of the sheet's, so a lower route may exist.", "lab_check": "The barriers are unchecked, as we found no measured one for a metal's passage through a known opening. Against related measurements, mostly on supported sheets or bulk crystals, r²SCAN+rVV10 missed two of our marks. Taking a top under the free atom's energy plus 0.3 eV as passable, it gave 4 of 5 reported outcomes (3 of them inferred with DFT's help), but not the only one that was blocked, Au at bilayer silica. For K on graphene it gave a binding 46% (0.46 eV) stronger, and a height just over 7% lower, than those on graphite, against marks of 25% and 7%. It met our marks on 6 bond lengths in graphene's holes (1.2% off on average; 4 are EXAFS fits of N-doped carbon powders) and on adatoms' sites and magnetism (5 of 6 right, but not Co's site).", "known_errors": "The search can miss a lower path or minimum. A second one, with other random starts and twice the effort, moved 5 of 58 random cases' barriers by over 0.1 eV: one down by 0.4 eV (53%), and four up by 8 to 14%. Another learned potential led DFT to a barrier over 0.1 eV lower in 2 of 27 (by 4 to 5%), and to such a deeper minimum in 1 of 28 (by 7% of its binding). Cells about twice as large moved 10 barriers by 0.05 eV on average (1.5% of their mean, but 45% of the smallest), and their binding energies by up to 7%, though the cases that depend most on the k-mesh weren't among them. In 4 cases VASP, on the same structures, differed by up to 0.02 eV in the barrier (at most 8%) and up to 0.13 eV in the binding energy (29% of that one).", "definitions": "A minimum counts if the guest has pulled none of the sheet's atoms from its place and lies within 3.2 Å of the defect's axis, or else only where no other was found. A landing is the lowest such one that an atom dropped from that side relaxed into, which can lie within the sheet, or at which the proposed paths stopped at over 2.1 Å from the middle on that side, if the way from there has the same top. A barrier is the path's top over that landing, so it leaves out the energy to get away again afterwards. The binding energy is the free atom's and the empty sheet's, less that of the deepest minimum that counts, which needn't lie on the path. A height is over the sheet's middle plane, as that lies about the atom. The solid metal is hcp Ru.", "empty_sheet": {"cell": "Mo26S51", "unstrained_lattice_constant_A": 3.172, "faces_are_alike": false, "widest_straight_channel_radius_to_the_nuclei_A": 1.73, "cell_moment_muB": {"r²SCAN+rVV10": 0.0, "HSE06+rVV10": 0.0, "rev-vdW-DF2": 0.0, "RPBE": 0.0}, "highest_filled_and_lowest_empty_level_from_the_upper_vacuum_eV": {"r²SCAN+rVV10": [-5.88, -4.88], "HSE06+rVV10": [-6.18, -4.74]}, "about": "This is the lowest form that was found from starts near the plain cut. One whose atoms have hopped to other sites could be lower.", "largest_move_as_the_opening_relaxed_A": 2.43, "rebuilt": "Its lowest form that was found, which is used here, has moved one S from a height of -1.6 to 0.8 Å."}, "free_atom_moment_muB": {"r²SCAN+rVV10": 4.0, "HSE06+rVV10": 4.0, "rev-vdW-DF2": 4.0, "RPBE": 4.0}, "outcome": "A negative barrier means that those single points put the top's structure under the landing's, so that they show no barrier at that structure. In r²SCAN+rVV10 the cell's moment is 2 μB at the upper landing and 0 at the top, so the barrier assumes that the spin changes freely on the way. In r²SCAN+rVV10 the opening holds the atom 4.5 eV more tightly than the perfect sheet does, so getting away costs more than passing.", "energies": {"barrier_from_above_eV": {"r²SCAN+rVV10": 0.86, "HSE06+rVV10": 0.76, "rev-vdW-DF2": 0.83, "RPBE": 0.94}, "barrier_from_below_eV": {"r²SCAN+rVV10": 0.01, "HSE06+rVV10": -0.01, "rev-vdW-DF2": 0.0, "RPBE": -0.01}, "binding_energy_eV": {"r²SCAN+rVV10": 7.3, "HSE06+rVV10": 6.81, "rev-vdW-DF2": 7.77, "RPBE": 6.72}, "top_over_the_free_atom_eV": {"r²SCAN+rVV10": -6.44, "HSE06+rVV10": -6.05, "rev-vdW-DF2": -6.94, "RPBE": -5.77}, "deepest_minimum_over_the_solid_metal_eV": {"r²SCAN+rVV10": -0.63}, "top_over_the_solid_metal_eV": {"r²SCAN+rVV10": 0.23}, "deepest_minimum_over_an_adatom_on_the_perfect_sheet_eV": {"r²SCAN+rVV10": -4.45, "HSE06+rVV10": -4.32, "rev-vdW-DF2": -4.57, "RPBE": -4.46}, "top_over_an_adatom_on_the_perfect_sheet_eV": {"r²SCAN+rVV10": -3.59, "HSE06+rVV10": -3.56, "rev-vdW-DF2": -3.74, "RPBE": -3.51}}, "agreement": {"barrier_from_above": "The 4 functionals span 0.18 eV (21% of r²SCAN+rVV10's value), and agree on the sign.", "binding_energy": "The 4 functionals span 1.05 eV (14% of r²SCAN+rVV10's value), and agree on the sign.", "top_over_the_free_atom": "The 4 functionals span 1.17 eV (18% of r²SCAN+rVV10's value), and agree on the sign."}, "rates": {"about": "log₁₀ of the passages a second of an atom at the upper landing, by Arrhenius's law with an assumed, and not calculated, attempt frequency of 10¹³ per second. It leaves out getting away on the far side, and the atom's leaving by easier ways.", "at_100_C": {"r²SCAN+rVV10": 1.4, "HSE06+rVV10": 2.7, "rev-vdW-DF2": 1.8, "RPBE": 0.3, "spread_in_decades": 2.4}, "at_400_C": {"r²SCAN+rVV10": 6.6, "HSE06+rVV10": 7.3, "rev-vdW-DF2": 6.8, "RPBE": 6.0, "spread_in_decades": 1.3}}, "landing_from_above": {"height_A": -0.03, "nearest_neighbours_A": {"S": [2.27, 2.27, 2.28], "Mo": [2.84, 2.84, 3.13, 3.13]}, "guest_hirshfeld_moment_muB": 0.38, "guest_bader_charge_e": 0.18, "largest_move_of_a_sheet_atom_A": 0.55, "cell_moment_muB": {"r²SCAN+rVV10": 2.0, "HSE06+rVV10": 2.0, "rev-vdW-DF2": 2.0, "RPBE": 2.0}, "highest_filled_and_lowest_empty_level_from_the_upper_vacuum_eV": {"r²SCAN+rVV10": [-5.78, -5.29], "HSE06+rVV10": [-6.11, -5.15]}}, "landing_from_below": {"height_A": -0.76, "nearest_neighbours_A": {"S": [2.2, 2.24, 2.3], "Mo": [2.56, 2.78, 3.08]}, "guest_hirshfeld_moment_muB": 0.17, "guest_bader_charge_e": 0.19, "largest_move_of_a_sheet_atom_A": 0.72, "cell_moment_muB": {"r²SCAN+rVV10": 0.0, "HSE06+rVV10": 0.0, "rev-vdW-DF2": 0.0, "RPBE": 0.0}, "highest_filled_and_lowest_empty_level_from_the_upper_vacuum_eV": {"r²SCAN+rVV10": [-5.81, -5.29], "HSE06+rVV10": [-6.15, -5.14]}}, "top_of_the_path": {"height_A": -0.67, "nearest_neighbours_A": {"S": [2.22, 2.24, 2.29], "Mo": [2.58, 2.81, 3.01]}, "guest_hirshfeld_moment_muB": 0.09, "guest_bader_charge_e": 0.17, "largest_move_of_a_sheet_atom_A": 0.66, "cell_moment_muB": {"r²SCAN+rVV10": 0.0, "HSE06+rVV10": 0.0, "rev-vdW-DF2": 0.0, "RPBE": 0.0}, "highest_filled_and_lowest_empty_level_from_the_upper_vacuum_eV": {"r²SCAN+rVV10": [-5.81, -5.26], "HSE06+rVV10": [-6.14, -5.09]}, "energy_of_bending_the_sheet_alone_eV": 0.99}, "path": {"about": "From above to below, in r²SCAN+rVV10, without the finer mesh. Energies count from the landing from above, and the images' include the smearing's entropy.", "steps": [{"minimum_eV": 0.0, "height_A": -0.03, "nearest_neighbours_A": {"S": [2.27, 2.27, 2.28], "Mo": [2.84, 2.84, 3.13, 3.13]}}, {"hop": "climbed", "top_eV": 0.82, "images_height_A": [-0.03, -0.35, -0.45, -0.67, -0.76], "images_eV": [0.0, 0.27, 0.54, 0.82, 0.81], "images_cell_moment_muB": [2.0, 2.0, 2.0, 0.0, 0.0]}, {"minimum_eV": 0.81, "height_A": -0.76, "nearest_neighbours_A": {"S": [2.2, 2.24, 2.3], "Mo": [2.56, 2.78, 3.08]}}], "crosses_this_far_from_the_axis_A": 0.3}, "structures": {"about": "Cartesian positions in Å, from r²SCAN+rVV10, of the guest and of 24 of the sheet's atoms about its way.", "cell": [[14.276, 8.242, 0.0], [-14.276, 8.242, 0.0], [0.0, 0.0, 17.0]], "empty": ["Mo 3.17 0.05 -0.02", "S 4.70 -0.86 1.54", "S 4.72 -0.91 -1.57", "S -3.02 1.74 1.44", "S -3.20 1.85 -1.69", "S 1.18 -0.68 0.83", "Mo -1.60 2.76 -0.19", "S 0.07 1.60 -1.20", "S -1.56 4.50 1.46", "S -1.61 4.60 -1.66", "Mo 1.65 2.79 -0.08", "S 3.13 1.86 1.53", "S 3.20 1.80 -1.61", "S 1.57 4.56 1.51", "S 1.64 4.57 -1.62", "Mo -1.59 -2.82 -0.08", "S -0.04 -3.64 1.53", "S 0.04 -3.67 -1.61", "Mo 1.54 -2.77 -0.02", "S 3.09 -3.64 1.54", "S 3.15 -3.63 -1.57", "S -3.16 -3.64 1.51", "Mo -3.19 0.00 -0.19", "S -1.35 -0.86 -1.20"], "landing_from_above": ["Ru -0.26 0.15 -0.03", "Mo 3.10 0.01 0.02", "S 4.69 -0.86 1.57", "S 4.68 -0.92 -1.53", "S -2.95 1.70 1.45", "S -3.17 1.83 -1.68", "S 1.31 -0.75 1.36", "Mo -1.52 2.69 -0.17", "S 0.05 1.73 -1.64", "S -1.53 4.47 1.45", "S -1.60 4.57 -1.66", "Mo 1.54 2.71 -0.12", "S 3.08 1.84 1.53", "S 3.14 1.76 -1.60", "S 1.54 4.51 1.48", "S 1.61 4.55 -1.64", "Mo -1.58 -2.69 -0.12", "S -0.06 -3.59 1.53", "S 0.05 -3.60 -1.60", "Mo 1.54 -2.69 0.02", "S 3.09 -3.63 1.57", "S 3.14 -3.59 -1.53", "S -3.13 -3.58 1.47", "Mo -3.09 -0.03 -0.17", "S -1.47 -0.91 -1.64"], "landing_from_below": ["Ru 0.71 0.19 -0.63", "Mo 3.18 -0.01 0.01", "S 4.75 -0.89 1.60", "S 4.72 -0.93 -1.55", "S -3.02 1.77 1.42", "S -3.22 1.83 -1.72", "S 1.37 -0.76 1.37", "Mo -1.57 2.73 -0.25", "S 0.04 1.97 -1.81", "S -1.53 4.46 1.40", "S -1.63 4.59 -1.70", "Mo 1.58 2.79 -0.19", "S 3.11 1.86 1.47", "S 3.19 1.79 -1.64", "S 1.55 4.52 1.43", "S 1.65 4.62 -1.70", "Mo -1.59 -2.87 0.00", "S -0.04 -3.67 1.59", "S 0.02 -3.63 -1.57", "Mo 1.51 -2.70 0.05", "S 3.10 -3.64 1.57", "S 3.10 -3.58 -1.53", "S -3.20 -3.67 1.56", "Mo -3.20 0.03 -0.18", "S -1.23 -0.82 -0.89"], "top_of_the_path": ["Ru 0.65 0.14 -0.53", "Mo 3.17 -0.01 0.01", "S 4.75 -0.88 1.59", "S 4.72 -0.92 -1.55", "S -3.03 1.77 1.41", "S -3.23 1.85 -1.73", "S 1.41 -0.78 1.43", "Mo -1.58 2.72 -0.25", "S 0.06 1.92 -1.77", "S -1.53 4.45 1.41", "S -1.62 4.58 -1.70", "Mo 1.57 2.77 -0.17", "S 3.12 1.86 1.48", "S 3.20 1.80 -1.62", "S 1.55 4.51 1.45", "S 1.65 4.59 -1.68", "Mo -1.60 -2.86 -0.02", "S -0.04 -3.65 1.58", "S 0.03 -3.63 -1.57", "Mo 1.52 -2.69 0.05", "S 3.10 -3.64 1.57", "S 3.10 -3.57 -1.53", "S -3.19 -3.67 1.55", "Mo -3.21 0.03 -0.20", "S -1.28 -0.85 -1.02"]}, "run_times": ["relaxation with r²SCAN+rVV10 in our DFT code (3 atoms): 6 s on 8 vCPUs (AMD EPYC).", "starting structures, relaxed by the learned potential PET-MAD-S 1.6 (77 atoms): 66 s on 4 vCPUs (AMD EPYC).", "r²SCAN+rVV10 relaxations in our DFT code, with searches for lower electronic states, 33 runs (77 to 78 atoms): 94 to 2,522 s each on 16 vCPUs (AMD EPYC, Intel Xeon).", "a search for resting places and paths, by the learned potential PET-MAD-S 1.6 (78 atoms): 187 s on 8 vCPUs (Intel Xeon).", "r²SCAN+rVV10 climbing elastic band in our DFT code, with a search for lower electronic states at its top (78 atoms): 946 s on 16 vCPUs (AMD EPYC).", "single points in our DFT code, with searches for lower electronic states, by r²SCAN+rVV10, rev-vdW-DF2, RPBE, 5 runs (1 to 78 atoms): 30 to 879 s each on 16 vCPUs (AMD EPYC).", "HSE06+rVV10 single point in our DFT code, started from r²SCAN+rVV10's, with searches for lower electronic states, 5 runs (1 to 78 atoms): 26 to 110 s each on one H200.", "single points in our DFT code, with searches for lower electronic states, by r²SCAN+rVV10 (77 atoms): 167 s on 16 vCPUs (AMD EPYC).", "r²SCAN+rVV10 relaxation of the solid metal in our DFT code (2 atoms): 10 s on 8 vCPUs (AMD EPYC)."]}